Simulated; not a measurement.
{"formula": "Ba2AgAu6Ga", "space_group": "R-3m", "property": "plasma frequency and Fermi velocity", "method": {"name": "r²SCAN", "program": "The DFT code and BoltzTraP2 26.3.1", "known_error": "In our tests on 28 metals, its plasma frequencies missed the measured ones by 13% in the median and were mostly too high, most of all in the magnets Fe and FeSn, at 1.7 and 2.6 times the measured."}, "notes": ["BoltzTraP2 interpolated the bands from 657 irreducible k-points. The sums over the Fermi surface are at 300 K, without spin–orbit coupling. The plasma frequency is Drude's, unscreened. All electrons are taken to have one mean free path λ, which isn't calculated. Correlations that make electrons heavier are left out."], "values": {"plasma_frequency_eV": 3.93, "rms_fermi_velocity_1e5_m_per_s": 6.06, "resistivity_times_mean_free_path_1e-16_ohm_m2": 20.5, "lowest_plasma_frequency_eV": 2.68, "highest_plasma_frequency_eV": 4.42, "resistivity_times_mean_free_path_along_best_axis_1e-16_ohm_m2": 16.5, "resistivity_times_mean_free_path_along_worst_axis_1e-16_ohm_m2": 39.9}, "structure": {"cell": {"a": 6.843, "c": 18.753}, "sites": [["Ba", "6c", 0, 0, 0.2791], ["Ag", "3a", 0, 0, 0], ["Au", "18h", 0.1391, 0.8609, 0.1145], ["Ga", "3b", 0, 0, 0.5]], "relaxed_in": "r²SCAN", "starting_structure": "a calculated one from the Alexandria database"}, "ground_state": {"method": "r²SCAN", "program": "dft", "energy_above_hull_meV_per_atom": 74, "magnetic_order": "none"}, "notes_on_the_results": {"notes": ["The plasma frequency is 4.42 eV in the ab plane and 2.68 along c, with a root mean square of 3.93. On their own k-mesh, these sums have 0.41 states per eV and atom at the Fermi level.", "The resistivity times λ is 16.5 × 10⁻¹⁶ Ω m² in the ab plane and 39.9 along c, with a harmonic mean of 20.5.", "The remaining notes are on the crystal's structure and ground state.", "The crystal's relaxation began in space group C2/m with 10 atoms in the primitive cell, and ended within 0.03 Å of the higher symmetry of space group R-3m."]}, "run_times": {"this_property": ["r²SCAN single point with band energies, 5 runs (10 atoms, 180 k-points): from 9 s (bands at 88 k-points) to 38 s (bands at 320 k-points) on 16 vCPUs, summing to 2.3 min.", "BoltzTraP2, band interpolation and Boltzmann transport, 3 runs (10 atoms, 5 bands): from 4 s (88 irreducible k-points) to 6 s (657 irreducible k-points) on 4 vCPUs (Intel Xeon), summing to 15 s.", "Together these used 38 vCPU-minutes."]}}